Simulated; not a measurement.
{"formula": "LaAuO", "space_group": "P4/nmm", "property": "point defect", "of": {"defect": "interstitial H"}, "method": {"name": "HSE06 supercell at one k-point, with the atoms held where r²SCAN left them after a search in PBEsol, and corrected for its size", "program": "VASP 6.6.1, with our DFT code for the band gap and the permittivities, and pydefect 0.10.1 for the correction", "known_error": "Hydrogen's levels were 0.09 eV from measured ones on average in eight semiconductors."}, "notes": ["Charges from +1 to −1 were calculated, in a supercell of 48 atoms whose images lie 11.1 Å apart. There, at one mean-value k-point, away from Γ, VASP relaxed eleven defect structures with PBEsol, and then, with r²SCAN, the best at each charge that the defect held. A relaxation stops, often at its first step in the second functional, once it is predicted to gain under 4 meV more in the first or 8 meV in the second, and that gain is counted. One that runs out of steps may have up to 50 meV left. The size correction (after Kumagai and Oba) uses a static permittivity of 19 to 27 by axis.", "Only its likeliest places were calculated, so a lower one may have been missed. Only the nearest neighbours are listed, so longer bonds may be left out.", "A shallow level's depth isn't the hybrid's own, since the model takes its mass and permittivity from the study in r²SCAN."], "caution": "Some of these results are doubtful; see the notes after them.", "structure": {"origin_choice": 2, "cell": {"a": 4.05, "c": 7.562}, "sites": [["La", "2c", 0.25, 0.25, 0.1633], ["Au", "2c", 0.25, 0.25, 0.587], ["O", "2a", 0.75, 0.25, 0]], "relaxed_in": "r²SCAN", "starting_structure": "a calculated one, made by putting other elements into a structure from the Materials Project or the Crystallography Open Database and relaxing it with the learned potential PET-OMat"}, "values": {"host_band_gap_eV": 0.38, "stable_charges": [1, 0], "transition_levels": [{"charges": "+1/0", "above_valence_band_eV": 0.38, "below_conduction_band_eV": 0.0, "kind": "shallow donor"}]}, "ground_state": {"method": "r²SCAN", "program": "our DFT code", "energy_above_hull_meV_per_atom": 0, "magnetic_order": "none"}, "notes_on_the_results": {"notes": ["The perfect crystal gains by a distortion that a defect or a carrier set off in another calculation, so it is probably unstable at 0 K, and these numbers are for the undistorted form.", "VASP then ran HSE06 on three of the defect's structures and on the perfect cell, with the atoms held. Those are the states that were stable in r²SCAN or might become so, and the hybrid hasn't tested any other charge. The valence-band top is the perfect cell's highest level, moved by r²SCAN's step from its k-point to the true top, and the gap of 0.4 eV is HSE06's by our DFT code. These values leave out spin–orbit coupling, which narrows the ground state's gap by 0.04 eV.", "As the Fermi level rises through the gap, the defect's charge goes from +1 to 0. (+1/0) is shallow: no deeper state of its electron was found, and a hydrogen-like model with a calculated band mass of 0.38 free-electron masses binds it by under 0.01 eV. No negative state was found to be stable in the gap (though the crossing (+1/−1) lies only 0.33 eV inside the conduction band).", "Counting from the valence-band top, the study from r²SCAN's energies, in the same gap, has (+1/0) shallow, under 0.01 eV from the conduction-band bottom by a hydrogen-like model.", "At a charge of +1, it has 1 Au at 1.64 Å, and one Au atom has moved 0.8 Å away from it.", "Much of the conduction-band bottom lies on La, whose 4f levels r²SCAN misplaces, so the defect's levels are less sure than usual.", "The remaining notes are on the crystal's structure and ground state.", "In r²SCAN, a gap as narrow as this crystal's is often half the real one, or less."]}, "run_times": {"this_property": ["Our DFT code, r²SCAN single point (6 atoms, 64 k-points): 5 s on 4 vCPUs (Intel Xeon 6975P-C).", "Our DFT code, HSE06 single point with band energies (6 atoms, 128 k-points, bands at 3 k-points): 47 s on 16 vCPUs (AMD EPYC).", "Our DFT code, r²SCAN single point with band energies (6 atoms, 144 k-points, bands at 4 k-points): 7 s on 4 vCPUs (AMD EPYC).", "Our DFT code, r²SCAN DFPT Γ-point phonons, permittivity and Born charges with their ground state (6 atoms, 192 k-points, 1,183-point k-mesh for the density and further k-points of its own for the field's response): 78 s on 4 vCPUs (Intel Xeon 6975P-C).", "pydefect, finite-size charge corrections, 13 runs: 1 to 2 s each on 4 vCPUs, summing to 25 s.", "Its runs, timed or not, include those on the perfect crystal, and the semilocal search for the defect's structures."]}}